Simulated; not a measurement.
{"formula": "ScCo2RhB", "space_group": "P4/mmm", "property": "magnetic ground state among collinear orders", "method": {"name": "r²SCAN", "program": "dft", "known_error": "On metals of V to Ni other than oxides and halides in our tests, it told rightly whether a magnet has a net moment or is an antiferromagnet in 82 of 96, made strong magnets' net moments 14% too large on average, and gave moments to 13 of 22 that have no magnetic order. Its competing phases and elements may have used any of our builds. Put on one zero, their energies agreed within 0.13 meV per atom in nine of ten, but about one magnetic run in fifty ended in another state."}, "notes": ["The moments are spins alone, and a site's is that within a sphere whose radius is about 0.4 of its atom's shortest bond.", "r²SCAN puts the magnetic metals Cr, Fe and Co too low in energy beside many of their compounds, so one that has been made can seem unstable, most of all where that element is among its competing phases.", "Plain r²SCAN's moments in the antiferromagnetic metals that we tested were about right where the measured ones are large, but 1 to 2 μB too high where those are about 2 μB or less. Plain r²SCAN also gives moments, small or large, to many metals that have no magnetic order."], "caution": "Some of these results are doubtful; see the notes after them.", "values": {"magnetic_order": "antiferromagnetic", "kind_of_order_is_decided_in_this_method": true, "net_moment_μB_per_formula_unit": 0.0, "site_moments_μB": {"Co": [1.13, -1.13], "B": [0.04, -0.04]}, "list_of_orders": [{"order": "the ground state's order (spins opposed in none of the Co–Co pairs at 2.74 Å, none at 3.88 Å and all at 4.06 Å)", "energy_meV_per_magnetic_atom": -13.2}, {"order": "spins opposed in none of the Co–Co pairs at 2.74 Å, none at 3.88 Å and half at 4.06 Å", "energy_meV_per_magnetic_atom": -10.9}, {"order": "parallel spins", "energy_meV_per_magnetic_atom": 0}, {"order": "spins opposed in half of the Co–Co pairs at 2.74 Å, all at 3.88 Å and none at 4.06 Å", "energy_meV_per_magnetic_atom": 25}, {"order": "spins opposed in all of the Co–Co pairs at 2.74 Å, none at 3.88 Å and all at 4.06 Å", "energy_meV_per_magnetic_atom": 83}]}, "structure": {"cell": {"a": 3.895, "c": 4.061}, "sites": [["Sc", "1a", 0, 0, 0], ["Co", "2e", 0, 0.5, 0.5], ["Rh", "1c", 0.5, 0.5, 0], ["B", "1d", 0.5, 0.5, 0.5]], "relaxed_in": "r²SCAN", "starting_structure": "a calculated one from the Alexandria database"}, "ground_state": {"method": "r²SCAN", "program": "dft", "energy_above_hull_meV_per_atom": 118}, "notes_on_the_results": {"notes": ["By their coarse meshes of k-points, the list's energies can be several meV off.", "Spins are parallel out to 3.90 Å, and opposed in all of the Co–Co pairs at 4.06 Å and in all at 4.91 Å. The spins form alternating (001) layers, 4.1 Å apart.", "This is the lowest state found from ten collinear starts. The list's distances and energies, per Co, are from rougher runs with fewer k-points, on the structure relaxed from parallel spins. With the two compared states relaxed and with the full k-points, this state lies 14.2 meV per Co below parallel spins. The list leaves out further states, from +37 up."]}}